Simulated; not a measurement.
{"formula": "V2Mn2Ga", "space_group": "Pm", "property": "relaxed structure and formation energy", "method": {"name": "r²SCAN", "program": "dft", "known_error": "On magnetic metals in our tests, it missed measured formation enthalpies by 0.08 eV per atom and volumes by 2% on average. Its competing phases and elements may have used any of our builds. Put on one zero, their energies agreed within 0.13 meV per atom in nine of ten, but about one magnetic run in fifty ended in another state."}, "notes": ["A learned potential took the relaxation's first steps, and DFT finished it. No distortion of lower symmetry was looked for, except any that an order of spins or orbitals brings, so the crystal may be unstable against one.", "The hull is built from a list of measured and predicted phases of these elements, in the same method. Most of those were relaxed by a learned potential and then loosely by DFT, which in a few left the potential's cell as it was.", "In our tests the cohesive energies of 22 transition metals missed by 0.4 eV per atom on average, and a compound carries its elements' errors in proportion.", "A label such as V1 counts that element's sites, in the structure's order.", "The formation energy is relative to bcc V, antiferromagnetic δ-Mn (lower in r²SCAN than its usual form) and α-Ga.", "Our list of phases has no other structure of this formula, so none was compared.", "r²SCAN can give a metal moments that are too large, or that the real one lacks, and can choose the wrong order.", "r²SCAN's large moments on V or Mn made several metals' volumes over 5% too large in our tests."], "caution": "Some of these results are doubtful; see the notes after them.", "structure": {"cell": {"a": 4.986, "b": 4.255, "c": 6.55, "beta": 102.59}, "sites": [["V", "1a", 0, 0, 0], ["V", "1a", 0.1804, 0, 0.4214], ["V", "1b", 0.2841, 0.5, 0.1159], ["V", "1b", 0.6761, 0.5, 0.9095], ["Mn", "1a", 0.3904, 0, 0.8069], ["Mn", "1a", 0.7905, 0, 0.6099], ["Mn", "1b", 0.4907, 0.5, 0.5079], ["Mn", "1b", 0.9027, 0.5, 0.3037], ["Ga", "1a", 0.5916, 0, 0.2027], ["Ga", "1b", 0.0964, 0.5, 0.7129]], "relaxed_in": "r²SCAN", "before_relaxation": {"source": "a calculated one from the Alexandria database", "space_group": "Pm", "cell": {"a": 4.844, "b": 4.131, "c": 6.313, "beta": 102.58}, "sites": [["V", "1a", 0, 0, 0], ["V", "1a", 0.1686, 0, 0.4368], ["V", "1b", 0.2693, 0.5, 0.1443], ["V", "1b", 0.6659, 0.5, 0.9279], ["Mn", "1a", 0.3931, 0, 0.8145], ["Mn", "1a", 0.7718, 0, 0.6238], ["Mn", "1b", 0.5035, 0.5, 0.5217], ["Mn", "1b", 0.8961, 0.5, 0.3166], ["Ga", "1a", 0.5938, 0, 0.221], ["Ga", "1b", 0.0866, 0.5, 0.72]]}}, "values": {"formation_energy_eV_per_atom": -0.259, "energy_above_hull_meV_per_atom": 29, "cohesive_energy_eV_per_atom": 3.99, "band_gap_eV": 0.0, "states_at_fermi_level_per_eV_per_atom": 0.17, "unenhanced_sommerfeld_coefficient_mJ_per_K2_per_mol_of_atoms": 0.4, "density_g_per_cm3": 6.89, "volume_Å3_per_atom": 13.56, "magnetic_order": "antiferromagnetic", "kind_of_order_is_decided_in_this_method": true, "net_moment_μB_per_formula_unit": 0.0, "dimensions_of_bonding": 3, "is_polar": true, "nearest_neighbours_Å": {"V–Mn": 2.48, "Mn–Ga": 2.57}, "neighbours": {"V1": "5 Mn (2 at 2.54, 2 at 3.02 and 1 at 3.03 Å), 5 V (2 at 2.58, 2 at 2.66 and 1 at 2.71 Å) and 4 Ga (1 at 2.66, 2 at 2.95 and 1 at 2.96 Å)", "V2": "7 Mn (6 at 2.51 to 2.62 and 1 at 3.02 Å), 3 V (1 at 2.71 and 2 at 3.04 Å) and 4 Ga (1 at 2.75, 2 at 2.95 and 1 at 2.97 Å)", "V3": "5 Mn (1 at 2.48, 1 at 2.55 and 3 at 3.06 Å), 6 V (2 at 2.58, 1 at 2.61 and 3 at 3.04 Å) and 3 Ga (1 at 2.60 and 2 at 2.61 Å)", "V4": "6 Mn (4 at 2.57 to 2.59 and 2 at 3.03 Å), 4 V (1 at 2.61, 2 at 2.66 and 1 at 3.04 Å) and 4 Ga (1 at 2.69, 1 at 2.90 and 2 at 2.96 Å)", "Mn1": "7 V (4 at 2.51 to 2.57 and 3 at 3.03 to 3.06 Å), 3 Ga (1 at 2.57 and 2 at 2.58 Å) and 4 Mn (1 at 2.60, 1 at 2.99 and 2 at 3.01 Å)", "Mn2": "5 V (2 at 2.52 to 2.54 and 3 at 3.02 to 3.03 Å), 6 Mn (3 at 2.60, 1 at 2.99 and 2 at 3.06 Å) and 3 Ga (2 at 2.62 and 1 at 2.64 Å)", "Mn3": "4 V (1 at 2.55, 1 at 2.59 and 2 at 2.62 Å), 6 Mn at 2.60 to 3.01 Å and 4 Ga (1 at 2.61, 1 at 3.03 and 2 at 3.04 Å)", "Mn4": "7 V (4 at 2.48 to 2.58 and 3 at 3.02 to 3.06 Å), 3 Ga (2 at 2.63 and 1 at 2.64 Å) and 4 Mn (1 at 2.68, 1 at 2.95 and 2 at 3.06 Å)", "Ga1": "6 Mn (4 at 2.57 to 2.64 and 2 at 3.04 Å) and 8 V at 2.61 to 2.97 Å", "Ga2": "7 Mn (6 at 2.58 to 2.64 and 1 at 3.03 Å) and 7 V at 2.60 to 2.95 Å"}, "lowest_mixture_of_other_formulas": [{"formula": "Mn2VGa", "space_group": "Fm-3m", "share_of_atoms": 0.5, "formation_energy_eV_per_atom": -0.311, "structure_is_from": "the Materials Project"}, {"formula": "V5Mn6Ga", "space_group": "Immm", "share_of_atoms": 0.3, "formation_energy_eV_per_atom": -0.256, "structure_is_from": "Alexandria"}, {"formula": "V3Ga", "space_group": "Fm-3m", "share_of_atoms": 0.2, "formation_energy_eV_per_atom": -0.278, "structure_is_from": "our own calculations"}], "energy_above_that_mixture_meV_per_atom": 29}, "notes_on_the_results": {"notes": ["The states at the Fermi level are averaged over about 0.1 eV. Its bands overlap so little that this average may be what gives it most of them, so they and the Sommerfeld coefficient are only rough.", "Any gap is under 0.05 eV, as the valence and conduction bands touch or nearly do. They are at most 0.04 eV apart."]}, "run_times": {"relaxation_and_ground_state": ["The learned potential PET-OMat, first guess at the structure, which DFT may not use (10 atoms): 14 s on 4 vCPUs (AMD EPYC).", "r²SCAN single point (10 atoms, 72 k-points, spin-polarised): 6.0 min on 4 vCPUs (Intel Xeon).", "r²SCAN relaxation, 6 runs (spin-polarised): from 29 s (10 atoms, 280 k-points, 2 steps) to 3.9 min (20 atoms, 144 k-points, 7 steps) on 16 vCPUs (Intel Xeon), summing to 9.6 min.", "r²SCAN single point, 59 runs (spin-polarised): from 10 s (10 atoms, 336 k-points, light settings) to 68 s (10 atoms, 640 k-points) on 16 vCPUs, summing to 29 min.", "r²SCAN single point with band energies, 2 runs (20 atoms, 320 k-points, spin-polarised): 35 s (bands at 44 k-points) and 2.6 min (bands at 254 k-points) on 16 vCPUs.", "Together these used 11 vCPU-hours."]}}